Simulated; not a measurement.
{"formula": "Zn2BeO3", "space_group": "Imm2", "property": "point defect", "of": {"defect": "V on Zn's site"}, "method": {"name": "r²SCAN supercell at one k-point, searched from several starting structures in PBEsol, relaxed in VASP, given its energies by single points in our DFT code, corrected for its size, and set against HSE06's band edges", "program": "VASP 6.6.1 for the supercells' structures, with our DFT code for their energies, our DFT code for the band edges and the permittivity, and pydefect 0.10.1 for the correction", "known_error": "Twenty-nine levels of Ti to Cu, nearly all in tetrahedral semiconductors, were 0.2 eV from measured ones on average, but both in gaps of over 3.5 eV were 0.8 too high; formation energies were 0.5 eV off for Schottky and Frenkel pairs, nearly all in halides, and a like calculation of neutral oxygen vacancies was 0.8 eV off. All those tests but the oxygen vacancies' had VASP's energies for the supercells, and not our DFT code's. The cells weren't relaxed again in our DFT code, which would usually change the energies only slightly. A capture's relaxation and emission peak are more sensitive to that."}, "notes": ["Charges from +3 to +1 were calculated, in a supercell of 96 atoms whose images lie 10.6 Å apart. There, at one mean-value k-point, away from Γ, VASP relaxed 15 defect structures with PBEsol, and then, with r²SCAN, the best at each charge that the defect held. A relaxation stops, often at its first step in the second functional, once it is predicted to gain under 4 meV more in the first or 8 meV in the second, and that gain is counted. One that runs out of steps may have up to 50 meV left. The size correction (after Kumagai and Oba) uses a static permittivity of 8.0 to 10.5 by axis.", "Where V has a partly filled d or f shell, its levels are less sure, since r²SCAN misplaces such a shell.", "The remaining notes are on the crystal's structure and ground state.", "The gap of an oxide of Zn, Cd, In or tetravalent Sn in r²SCAN is often half the real one."], "caution": "Some of these results are doubtful; see the notes after them.", "values": {"host_band_gap_eV": 3.57, "stable_charges": [3, 2, 1, 0], "further_charges_may_be_stable": true, "transition_levels": [{"charges": "+3/+2", "above_valence_band_eV": 1.21, "below_conduction_band_eV": 2.36}, {"charges": "+2/+1", "above_valence_band_eV": 1.83, "below_conduction_band_eV": 1.74}, {"charges": "+1/0", "above_valence_band_eV": null, "below_conduction_band_eV": null}], "formation_energy_with_fermi_level_at_valence_band_top_eV": {"+3": -4.82, "+2": -3.61, "+1": -1.78, "0": null}, "formation_energy_with_fermi_level_in_mid_gap_eV": -0.04, "growth_for_these_energies": {"favours_the_defect": "most", "chemical_potentials_from_elements_at_0_K_eV": {"V": -1.86, "Zn": 0.0}, "in_equilibrium_with": ["the phases into which the crystal would decompose, in its place", "elemental Zn", "solid ZnO from the Materials Project", "solid ZnV₂O₄ from the Materials Project"]}, "unpaired_electrons": {"+3": 0, "+2": 1, "+1": 2}, "capture_of_a_carrier": {"charge_before": 1, "captures": "hole", "zero_phonon_line_eV": 1.83, "relaxation_energy_eV": null, "mean_phonon_energy_meV": null, "huang_rhys_factor": null, "classical_barrier_to_nonradiative_capture_eV": null, "emission_peak_if_radiative_eV": null, "emission_width_at_300_K_eV": null}}, "structure": {"cell": {"a": 2.985, "b": 9.104, "c": 4.371}, "sites": [["Zn", "4d", 0, 0.3382, 0], ["Be", "2a", 0, 0, 0.0028], ["O", "2b", 0, 0.5, 0.298], ["O", "4d", 0, 0.1483, 0.2114]], "relaxed_in": "r²SCAN", "starting_structure": "a calculated one from the Alexandria database"}, "ground_state": {"method": "r²SCAN", "program": "our DFT code", "energy_above_hull_meV_per_atom": 64, "magnetic_order": "none"}, "notes_on_the_results": {"notes": ["Aligned by the mean electrostatic potential, HSE06's valence-band top lies 0.93 eV below r²SCAN's, and its conduction-band bottom 0.32 eV above r²SCAN's, whose gap is 2.33 eV with the supercell's settings. Unless it is said below, a deep level stays put while those edges move, so its depth changes by that edge's shift.", "The formation energies and levels are from single points in our DFT code with r²SCAN, at the same k-point, on the structures that VASP relaxed: the perfect cell's and the defect's at charges of +3, +2 and +1. The elements' energies are our DFT code's too, as the chemical potentials are. The structures, the spins, the orbitals that decide which states count, the band masses and the relaxation that follows a capture are VASP's. So are r²SCAN's own gap and band edges above.", "The level (+1/0) isn't given: a further electron may well be held like the one before it, but this method can't show how deeply. It isn't known whether the defect can turn negative.", "At a charge of +3, it has 4 O at 1.70 to 1.74 Å, where Zn had 4 O at 1.96 Å. At a charge of +2, with one unpaired electron and 93% of the atoms' spin on one V, it has 4 O at 1.81 to 1.84 Å, where Zn had 4 O at 1.96 Å. At a charge of +1, with two unpaired electrons and 97% of the atoms' spin on one V, it has 4 O at 1.92 Å, where Zn had 4 O at 1.96 Å.", "These energies put the crystal 64 meV per atom above its competing phases of other formulas, so it is taken as level with them, which narrows the chemical potentials' range or fixes them.", "At a charge of +1 the defect can capture a hole from the valence-band top, which frees 1.83 eV. The energy that the atoms then give to phonons is too sensitive to the small forces that were left on the initial structure, so it isn't given, and nor is what follows from it. Any error in HSE06's gap passes into these energies. Transitions within V's own d or f shells weren't calculated.", "These numbers aren't settled, and are only for information. With the Fermi level at the valence-band top, the formation energy came out at 1.74 eV or less at a charge of 0. A bound isn't a run's energy, but that of the next charge with a weakly bound carrier added.", "O₂ is taken as no richer than at 1000 K and 1 bar, and all else is at 0 K. With the Fermi level less than 1.81 eV above the valence-band top its energy is below zero, so it would form until it had pushed the Fermi level back. No growth is in equilibrium with so unstable a crystal. Its own atoms' chemical potentials are on average 0.06 eV higher than those that are used, and one element's may be many times that, which would shift the formation energies, but not the levels.", "The size correction reaches 2.0 eV, so the energy at a charge of +3 is less sure. Only the nearest neighbours are listed, so longer bonds may be left out. HSE06 often makes so wide a gap too narrow, by a few tenths of an eV or, in the widest, by over 2 eV, so levels may lie further from one edge or both than is given, and one just inside the true gap may be missed. The edges' error also passes into the formation energies of charged states, and of those with a shallow or localised carrier."]}, "run_times": {"this_property": ["Our DFT code, r²SCAN single point, 5 runs: from 5 s (6 atoms, 144 k-points) to 46 s (96 atoms, 1 k-point, spin-polarised, charged cell) on 4 vCPUs (Intel Xeon), summing to 2.3 min.", "Our DFT code, HSE06 single point (6 atoms, 144 k-points): 10 s on 16 vCPUs (AMD EPYC).", "Our DFT code, r²SCAN single point with band energies (6 atoms, 384 k-points, bands at 4 k-points): 4 s on 4 vCPUs (AMD EPYC).", "Our DFT code, r²SCAN DFPT Γ-point phonons, permittivity and Born charges with their ground state (6 atoms, 243 k-points, further k-points of its own for the field's response): 36 s on 4 vCPUs (Intel Xeon 6975P-C).", "pydefect, finite-size charge corrections, 22 runs: 2 to 3 s each on 4 vCPUs (AMD EPYC), summing to 53 s.", "Its runs, timed or not, include those on the perfect crystal, and any on an element, but not those behind its hull of competing phases."]}}